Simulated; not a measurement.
{"formula": "CaZnSi2O6", "space_group": "C2/c", "property": "point defect", "of": {"defect": "Zn on Ca's site"}, "method": {"name": "r²SCAN supercell at one k-point, searched from several starting structures in PBEsol, corrected for its size, and set against HSE06's band edges", "program": "VASP 6.6.1, with our DFT code for the band edges and the permittivity, and pydefect 0.10.1 for the correction", "known_error": "This sort of defect wasn't checked systematically, but donors' levels deeper than 0.1 eV were 0.4 eV from measured ones on average, and anion vacancies' 0.6 eV; formation energies were 0.5 eV off for Schottky and Frenkel pairs, nearly all in halides, and a like calculation of neutral oxygen vacancies was 0.8 eV off."}, "notes": ["Charges from +2 to −2 were calculated, in a supercell of 80 atoms whose images lie 9.8 Å apart. There, at one mean-value k-point, away from Γ, VASP relaxed 16 defect structures with PBEsol, and then, with r²SCAN, the best at each charge that the defect held. A relaxation stops, often at its first step in the second functional, once it is predicted to gain under 4 meV more in the first or 8 meV in the second, and that gain is counted. One that runs out of steps may have up to 50 meV left. The size correction (after Kumagai and Oba) uses a static permittivity of 8.1 to 10.8 by axis.", "The remaining notes are on the crystal's structure and ground state.", "The gap in r²SCAN is typically 20 to 30% too narrow, by our tests."], "caution": "Some of these results are doubtful; see the notes after them.", "values": {"host_band_gap_eV": 6.17, "stable_charges": [0, -1, -2], "transition_levels": [{"charges": "0/-1", "above_valence_band_eV": 5.63, "below_conduction_band_eV": 0.54}, {"charges": "-1/-2", "above_valence_band_eV": 5.8, "below_conduction_band_eV": 0.38}], "formation_energy_with_fermi_level_at_valence_band_top_eV": {"0": 0.44, "-1": 6.07, "-2": 11.87}, "formation_energy_with_fermi_level_in_mid_gap_eV": 0.44, "growth_for_these_energies": {"favours_the_defect": "most", "chemical_potentials_from_elements_at_0_K_eV": {"Zn": 0.0, "Ca": -3.93}, "in_equilibrium_with": ["the phases into which the crystal would decompose, in its place", "solid SiO₂ from the Materials Project", "solid CaSiO₃ from the Materials Project", "solid Zn₂SiO₄ from the Materials Project"]}, "unpaired_electrons": {"0": 0, "-1": 1, "-2": 0}}, "structure": {"cell": {"a": 9.815, "b": 8.95, "c": 5.256, "beta": 105.93}, "sites": [["Ca", "4e", 0, 0.2009, 0.25], ["Zn", "4e", 0, 0.5943, 0.25], ["Si", "8f", 0.2136, 0.0927, 0.7699], ["O", "8f", 0.1164, 0.4111, 0.1439], ["O", "8f", 0.1396, 0.2492, 0.6775], ["O", "8f", 0.1499, 0.0186, 0.005]], "relaxed_in": "r²SCAN", "starting_structure": "a measured one from the Crystallography Open Database"}, "ground_state": {"method": "r²SCAN", "program": "our DFT code", "energy_above_hull_meV_per_atom": 10, "magnetic_order": "none"}, "notes_on_the_results": {"notes": ["Aligned by the mean electrostatic potential, HSE06's valence-band top lies 0.92 eV below r²SCAN's, and its conduction-band bottom 0.29 eV above r²SCAN's, whose gap is 4.97 eV with the supercell's settings. Unless it is said below, a deep level stays put while those edges move, so its depth changes by that edge's shift.", "At a charge of 0, it has 4 O at 1.97 to 2.02 Å, where Ca had 8 O at 2.33 to 2.74 Å (of which 4 O are now 3.14 Å away), and lies 0.5 Å off the site. At a charge of −1, with one unpaired electron and 59% of the atoms' spin on one Zn, it has 4 O at 2.13 to 2.30 Å, where Ca had 8 O at 2.33 to 2.74 Å (of which 4 O are now 3.01 to 3.10 Å away), and lies 0.4 Å off the site. At a charge of −2, it has 6 O at 2.43 to 2.85 Å and 1 Zn at 2.96 Å, where Ca had 8 O at 2.33 to 2.74 Å (of which 2 O are now 3.01 Å away). At a charge of +1 the defect has the localised hole. 72% of its orbital is on one O, with 6% on another O nearby. The first O's bond to Si, of 1.60 Å, lengthens by 0.08 Å, its bond to Zn, of 2.05 Å, lengthens by 0.23 Å, and its bond to Ca, of 2.32 Å, lengthens by 0.16 Å.", "These energies put the crystal 10 meV per atom above its competing phases of other formulas, which is within the functional's error, so it is taken as level with them, which narrows the chemical potentials' range or fixes them.", "The following capture's numbers are only for information, and aren't settled, since the energy of one of its two charges isn't. At a charge of +1 the defect can capture an electron from the conduction-band bottom, which frees 5.52 eV. The atoms then move, by 2.4 amu^½ Å in mass-weighted distance, and give 1.25 eV to phonons, so the emission peaks at 4.27 eV. Of that relaxation, 0.44 eV is the correction for the cell's size, mostly for the ions' polarisation beyond it. The motion and its forces are only those within the cell. By the forces that set off that motion, the phonons' mean energy is 76 meV, and so the Huang–Rhys factor is 16. That makes the band 0.73 eV wide at half its height in the cold, and 0.77 eV at 300 K. The two states' parabolas cross 3.7 eV up, which is the classical barrier to capture without light. Any error in HSE06's gap passes into these energies.", "A hole traps itself beside it by 0.65 eV, and in the perfect crystal by 0.58 eV, so the defect hardly binds it, and the energy and levels at a charge of +1 aren't counted.", "These numbers aren't settled, and are only for information. With the Fermi level at the valence-band top, the formation energy came out at −0.22 eV at a charge of +1. A localised carrier's energy is from an orbital of the distorted cell without it, and moves with its band edge from r²SCAN to HSE06. Counted from the valence-band top, the runs put the level (+1/0) at 0.65 eV.", "O₂ is taken as no richer than at 1000 K and 1 bar, and all else is at 0 K. With the Fermi level less than 0.24 eV below the conduction-band bottom its energy is below zero, so it would form until it had pushed the Fermi level back.", "The charge −1 is stable by only 0.08 eV, which is within this method's error, so it may not be stable at all. An electron that might trap itself beside it wasn't sought. Only the nearest neighbours are listed, so longer bonds may be left out. HSE06 often makes so wide a gap too narrow, by a few tenths of an eV or, in the widest, by over 2 eV, so levels may lie further from one edge or both than is given, and one just inside the true gap may be missed. The edges' error also passes into the formation energies of charged states, and of those with a shallow or localised carrier."]}, "run_times": {"this_property": ["Our DFT code, r²SCAN single point (20 atoms, 45 k-points): 12 s on 4 vCPUs (AMD EPYC).", "Our DFT code, HSE06 single point with band energies (20 atoms, 30 k-points, bands at 2 k-points): 49 s on 16 vCPUs (AMD EPYC).", "Our DFT code, r²SCAN single point with band energies (20 atoms, 90 k-points, bands at 4 k-points): 29 s on 4 vCPUs (AMD EPYC).", "Our DFT code, r²SCAN DFPT Γ-point phonons, permittivity and Born charges with their ground state (20 atoms, 45 k-points, further k-points of its own for the field's response): 28 s on 16 vCPUs (AMD EPYC).", "pydefect, finite-size charge corrections, 23 runs: 2 to 5 s each on 4 vCPUs (AMD EPYC), summing to 70 s.", "Its runs, timed or not, include those on the perfect crystal, and any on an element, but not those behind its hull of competing phases."]}}